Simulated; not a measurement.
{"formula": "Sr3InO", "space_group": "C2/c", "property": "relaxed structure and formation energy", "method": {"name": "r²SCAN+rVV10", "program": "dft"}, "notes": ["A learned potential took the relaxation's first steps, and DFT finished it. No distortion of lower symmetry was looked for, except any that an order of spins or orbitals brings, so the crystal may be unstable against one.", "The hull is built from a list of measured and predicted phases of these elements, in the same method. Most of those were relaxed by a learned potential and then loosely by DFT, which in a few left the potential's cell as it was.", "The states at the Fermi level are averaged over about 0.1 eV.", "A label such as Sr1 counts that element's sites, in the structure's order.", "The formation energy is relative to fcc Sr (ferromagnetic in r²SCAN+rVV10, unlike the real metal; the moments lower that metal by about 8 meV per Sr atom), fcc In and O₂ molecules."], "structure": {"cell": {"a": 7.365, "b": 12.674, "c": 6.996, "beta": 102.85}, "sites": [["Sr", "4e", 0, 0.2375, 0.25], ["Sr", "8f", 0.2179, 0.0382, 0.0039], ["In", "4e", 0, 0.7325, 0.25], ["O", "4e", 0, 0.0496, 0.25]], "relaxed_in": "r²SCAN+rVV10", "before_relaxation": {"source": "a calculated one from the Alexandria database", "space_group": "C2/c", "cell": {"a": 7.46, "b": 12.836, "c": 7.104, "beta": 104.62}, "sites": [["Sr", "4e", 0, 0.2372, 0.25], ["Sr", "8f", 0.2201, 0.0373, 0.0069], ["In", "4e", 0, 0.7344, 0.25], ["O", "4e", 0, 0.0499, 0.25]]}}, "values": {"formation_energy_eV_per_atom": -1.38, "energy_above_hull_meV_per_atom": 114, "cohesive_energy_eV_per_atom": 3.65, "band_gap_eV": 0.0, "states_at_fermi_level_per_eV_per_atom": 0.35, "unenhanced_sommerfeld_coefficient_mJ_per_K2_per_mol_of_atoms": 0.82, "density_g_per_cm3": 4.11, "volume_Å3_per_atom": 31.84, "magnetic_order": "none", "dimensions_of_bonding": 3, "is_polar": false, "nearest_neighbours_Å": {"Sr–O": 2.38, "Sr–In": 3.43}, "neighbours": {"Sr1": "1 O at 2.38 Å, 4 In (2 at 3.52 and 2 at 3.68 Å) and 2 Sr at 3.63 Å", "Sr2": "2 O at 2.39 and 2.61 Å (96° apart), 1 Sr at 3.34 Å and 2 In at 3.43 and 3.59 Å", "In": "8 Sr at 3.43 to 3.68 Å", "O": "5 Sr (1 at 2.38, 2 at 2.39 and 2 at 2.61 Å) [OSr₅ trigonal bipyramid]"}, "lowest_mixture_of_other_formulas": [{"formula": "Sr7In3O2", "space_group": "Cmmm", "share_of_atoms": 0.497, "formation_energy_eV_per_atom": -1.337, "structure_is_from": "Alexandria"}, {"formula": "Sr28In11", "space_group": "Imm2", "share_of_atoms": 0.269, "formation_energy_eV_per_atom": -0.388, "structure_is_from": "the Materials Project"}, {"formula": "SrO", "space_group": "Fm-3m", "share_of_atoms": 0.234, "formation_energy_eV_per_atom": -3.043, "structure_is_from": "the Materials Project"}], "energy_above_that_mixture_meV_per_atom": 101}, "notes_on_the_results": {"notes": ["The crystal lies 114 meV per atom above another structure of this formula, one from OQMD in space group Pm-3m. That structure has a formation energy of −1.494 eV per atom and 27.8 Å³ per atom, and is listed with 5 atoms in its primitive cell. On its own mesh of k-points, that structure's gap is zero in r²SCAN+rVV10 (a full calculation may find another magnetic order, and a gap that differs by about 1 eV).", "No lower state came from starting with parallel or opposed spins. The first, coarse run had moments, which died in the relaxation."], "on_the_method": {"known_error": "On compounds with a large volume per atom in our tests, it missed measured formation enthalpies by 0.06 eV per atom and volumes by 1.7% on average. Its competing phases and elements may have used any of our builds. Put on one zero, their energies agreed within 0.13 meV per atom in nine of ten, but about one magnetic run in fifty ended in another state."}}, "run_times": {"relaxation_and_ground_state": ["The learned potential PET-MAD, first guess at the structure, which DFT may not use (10 atoms): 11 s on 4 vCPUs (AMD EPYC).", "r²SCAN+rVV10 single point (10 atoms, 30 k-points, spin-polarised): 32 s on 4 vCPUs (AMD EPYC).", "r²SCAN+rVV10 single point, 10 runs: from 6 s (10 atoms, 5×5×5 k-mesh, light settings) to 53 s (20 atoms, 64 k-points, spin-polarised, light settings) on 16 vCPUs (AMD EPYC), summing to 3.5 min.", "r²SCAN+rVV10 relaxation, 2 runs (10 atoms, 120 k-points, spin-polarised, 7 steps): 54 to 57 s each on 16 vCPUs (AMD EPYC).", "r²SCAN+rVV10 single point with band energies (10 atoms, 135 k-points, bands at 209 k-points): 14 s on 16 vCPUs (AMD EPYC).", "Together these used 92 vCPU-minutes."]}}